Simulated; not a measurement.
{"subject": "A step of wet etching: the Si–Br bond of Si(SiH₃)₃–Br, attacked in water by water, with 1 further water molecule", "context": "The cluster is a free molecule that stands for one site of silicon after a halogen's etch, with no lattice to hold it. The etchant is met in rinses and every aqueous bath. Clusters and etchants are crossed systematically, so this needn't be a workable etch, and one step's rate isn't a film's etch rate.", "cluster_smiles": "[SiH3][Si:1]([SiH3])([SiH3])[Br:2]", "etchant_smiles": "[OH2:3]", "numbered_atoms": "1 is the centre, 2 leaves it, and 3 or an atom like it attacks. Protons on N, O, S and halogens are free to move, so the names are of the starting forms.", "total_charge": 0, "method": {"search": "A learned potential (OrbMol-v2), with a correction for the solvent that we fitted to DFT, searched at random for the complexes, intermediates and saddles, with protons passing directly or by way of the other molecules. It kept only paths on which the named etchant breaks the named bond, though a water may bind the centre too, and which leave the cluster's other bonds whole. So an attack by another of the molecules, on another bond or on a capping group may be faster. Most of that search ran on a quicker network that we taught to copy the potential, which then refined the lowest. All structures are closed shells, so no path by way of radicals, or of the solid's own electrons and holes, was searched.", "structures_and_vibrations": "B3LYP-D4 in PySCF, in a C-PCM continuum of water with SMD's radii (but at least 2 Å for metals), then converged the lowest candidates, followed each saddle downhill to both its ends by relaxations in short steps, and gave the vibrations, by differences of its forces. Its basis is def2-SVP on H to F, and def2-TZVP on heavier atoms without the main groups' f functions, with diffuse functions on N, chalcogens and halogens. Every structure, vibration and energy here is from DFT or beyond. ", "energies": "Final energies are single points by PySCF, in the def2-TZVPD basis with density fitting, in SMD's continuum of water at 25 °C, with SMD18's radii for Br and I and at least 2 Å for each metal. Elements past Kr have def2's scalar-relativistic core potentials, and there is no other relativity, no spin–orbit coupling and no counterpoise correction. The second continuum is C-PCM, with 1.2 times the van der Waals radii (1.32 Å for H, and at least 2.4 Å for metals) and no surface tensions. The values in a vacuum are on the same structures. There most ions with two or more negative charges don't bind their last electrons, which only the basis holds in. CCSD(T) is a composite estimate of its basis limit in a vacuum, with ωB97M-V's solvation energy added: Hartree–Fock in quadruple zeta, MP2's correlation extrapolated from triple and quadruple zeta (both by PySCF), and Psi4's DLPNO-CCSD(T) less its local MP2 in triple zeta, with its normal cut-offs, but for a tight one on pairs and looser ones on triples. The bases are jun-cc-pV(n+d)Z for H, B to F and Al to Cl, cc-pwCVnZ for the d block, and aug-cc-pwCVnZ less its highest diffuse shell for the heavier p block, with core potentials from Cu on. The d block's outer cores and the heavier p block's d shells are correlated, and other cores are frozen. On 14 small reactions of ours, the local approximation was 0.014 eV (0.6% of their mean size) from canonical CCSD(T) on average, and at most 0.04 eV (3%), and bound every complex a little too weakly.", "charges_and_bond_orders": "Charges, Wiberg's bond orders (both in intrinsic atomic orbitals) and frontier levels are ωB97M-V's in SMD. Atoms are numbered by their lines in that point's own structure, and angles are in degrees.", "free_energies": "A free energy adds to each method's energy the zero-point and thermal terms of a rigid rotor and harmonic oscillator, with Grimme's free-rotor entropy for soft modes, at 1 mol/L. Each state is the lowest arrangement that was found for it, with no symmetry number or entropy of conformers, so values are for one bond. Changes of conformer and of hydrogen bonds, the moves of protons away from an intermediate's centre or within the reactants' and products' complexes, and a metal's uptake of water are all taken to be fast.", "barriers_and_rates": "The barrier is the largest rise in free energy along the path, from the separate reactants, their complex, or any intermediate that is reached before that rise's top. B3LYP-D4, with estimated thermal terms, judges which minima off the path are so reached. But where such a minimum seemed deep enough to raise the barrier, and its way in lay within about 30 kJ/mol of that top, ωB97M-V at 25 °C settles it for all methods. Every method's barrier is along the path that is lowest by ωB97M-V, which needn't be its own lowest. Rates are Eyring's, with no tunnelling or recrossing. The continuum is that of pure water at 25 °C at every temperature, which is a rough stand-in for a hot or concentrated bath, and its own entropy is counted in the energy. Bringing molecules together costs a gas's entropy here, so a barrier from the separate reactants probably grows too fast with temperature, by roughly 15 kJ/mol in 100 K, and these rates give no reliable activation energy."}, "known_errors": "These calculations missed their check against measurements, in every method. On 31 measured rates of molecules in water, ωB97M-V's barriers are 13 kJ/mol (17%) off on average, which is over a hundredfold in rate. It orders 49 of 53 clearly different pairs of molecules' rates rightly, but its differences are about as far off as the measured ones are large. Against 19 etch rates of Si, Ge and their compounds, each taken as one site's barrier, it's 27 kJ/mol (30%) off, and orders only 16 of 21 clear pairs rightly, so it doesn't predict selectivities. Its 22 activation energies are 30 kJ/mol (51%) too low on average. No molecule tested an oxidation, fluoride's attack on Si, or any bond of Si or Ge but Si–O, and nothing tested HfO₂, ZrO₂, a low-k film or any III–V compound but AlN. In our own tests, three new searches in place of the one, with an earlier and less thorough way of following them up, moved 102 barriers by 4 kJ/mol (6%) on average, 13 of them by over 10, and by at most 26. Converging and vibrating the structures again in a triple-zeta basis on every atom moved 21 smaller cases' barriers by 1.2 kJ/mol (1.4%) on average, and by at most 4. The forces leave out the grid's response. Adding it, on a finer grid, moved 34 structures' free energies by 0.3 kJ/mol on average (0.4% of a typical barrier), and by at most 3.", "separate_reactants": {"about": "The zero of every level is the cluster alone at 1 mol/L, and the etchant together with its waters at 27.7 mol/L, which is pure water's 55.3 shared among such clusters, each in the continuum.", "cluster": {"centre": "Si2", "centre's_charge": 0.14, "centre's_neighbours": [{"atoms": "Si2–Br5", "group": "Br, which leaves", "length_ang": 2.303, "bond_order": 0.86, "charge": -0.32, "hydrogen_bonds_accepted": 0}, {"atoms": "Si2–Si1", "group": "SiH₃", "length_ang": 2.346, "bond_order": 0.97, "charge": 0.42, "angle_from_the_leaving_atom": 106}, {"atoms": "Si2–Si3", "group": "SiH₃", "length_ang": 2.346, "bond_order": 0.97, "charge": 0.42, "angle_from_the_leaving_atom": 106}, {"atoms": "Si2–Si4", "group": "SiH₃", "length_ang": 2.346, "bond_order": 0.97, "charge": 0.42, "angle_from_the_leaving_atom": 106}], "highest_filled_eV": -9.547, "lowest_empty_eV": 0.407}, "etchant_with_its_waters": {"molecules": "2 H₂O", "highest_filled_eV": -11.431}}, "mechanism": "associative: the centre takes a new group, and the bond breaks afterwards", "lowest_path_found": [{"point": "the reactants' complex", "molecules": "Si₄H₉Br + 2 H₂O", "free_energy_at_25_C_kJ_per_mol": {"ωB97M-V": 21.7, "PBE0-D3(BJ)": 26.6, "r²SCAN-D4": 25.1, "LC-ωPBE-D3(BJ)": 25.7, "CCSD(T)": 28.7, "ωB97M-V in C-PCM": 20.8}, "energy_without_thermal_terms_by_ωB97M-V_kJ_per_mol": -23.2, "centre": "Si2", "centre's_charge": 0.16, "centre's_neighbours": [{"atoms": "Si2–Br5", "group": "Br, which leaves", "length_ang": 2.357, "bond_order": 0.77, "charge": -0.39, "hydrogen_bonds_accepted": 0}, {"atoms": "Si2–Si1", "group": "SiH₃", "length_ang": 2.346, "bond_order": 0.97, "charge": 0.43, "angle_from_the_leaving_atom": 104}, {"atoms": "Si2–Si3", "group": "SiH₃", "length_ang": 2.344, "bond_order": 0.98, "charge": 0.43, "angle_from_the_leaving_atom": 99}, {"atoms": "Si2–Si4", "group": "SiH₃", "length_ang": 2.347, "bond_order": 0.97, "charge": 0.44, "angle_from_the_leaving_atom": 104}]}, {"point": "saddle 1", "what": "Between the two ends of its descents, Si2–O6 forms.", "unstable_mode_per_cm": "68i", "that_mode_mostly_changes": ["Si2–O6"], "free_energy_at_25_C_kJ_per_mol": {"ωB97M-V": 23.1, "PBE0-D3(BJ)": 27.9, "r²SCAN-D4": 26.8, "LC-ωPBE-D3(BJ)": 28.3, "CCSD(T)": 32.2, "ωB97M-V in C-PCM": 22.6}, "energy_without_thermal_terms_by_ωB97M-V_kJ_per_mol": -23.3, "centre": "Si2", "centre's_charge": 0.19, "centre's_neighbours": [{"atoms": "Si2–Br5", "group": "Br, which leaves", "length_ang": 2.429, "bond_order": 0.67, "charge": -0.45, "hydrogen_bonds_accepted": 0}, {"atoms": "Si2–Si1", "group": "SiH₃", "length_ang": 2.345, "bond_order": 0.97, "charge": 0.44, "angle_from_the_leaving_atom": 98}, {"atoms": "Si2–Si3", "group": "SiH₃", "length_ang": 2.342, "bond_order": 0.98, "charge": 0.43, "angle_from_the_leaving_atom": 95}, {"atoms": "Si2–Si4", "group": "SiH₃", "length_ang": 2.342, "bond_order": 0.98, "charge": 0.44, "angle_from_the_leaving_atom": 94}, {"atoms": "Si2–O6", "group": "OH₂", "length_ang": 2.44, "bond_order": 0.15, "charge": -0.76, "hydrogen_bonds_accepted": 0, "angle_from_the_leaving_atom": 177}]}, {"point": "intermediate 1", "what": "an adduct", "molecules": "Si₄H₁₁OBr + H₂O", "free_energy_at_25_C_kJ_per_mol": {"ωB97M-V": 21.2, "PBE0-D3(BJ)": 26.5, "r²SCAN-D4": 24.5, "LC-ωPBE-D3(BJ)": 26.7, "CCSD(T)": 33.7, "ωB97M-V in C-PCM": 17.3}, "energy_without_thermal_terms_by_ωB97M-V_kJ_per_mol": -28.3, "centre": "Si2", "centre's_charge": 0.28, "centre's_neighbours": [{"atoms": "Si2–Br5", "group": "Br, which leaves", "length_ang": 2.679, "bond_order": 0.4, "charge": -0.6, "hydrogen_bonds_accepted": 0}, {"atoms": "Si2–Si1", "group": "SiH₃", "length_ang": 2.339, "bond_order": 0.98, "charge": 0.43, "angle_from_the_leaving_atom": 85}, {"atoms": "Si2–Si3", "group": "SiH₃", "length_ang": 2.34, "bond_order": 0.98, "charge": 0.42, "angle_from_the_leaving_atom": 85}, {"atoms": "Si2–Si4", "group": "SiH₃", "length_ang": 2.34, "bond_order": 0.98, "charge": 0.43, "angle_from_the_leaving_atom": 85}, {"atoms": "Si2–O7", "group": "OH₂", "length_ang": 1.986, "bond_order": 0.36, "charge": -0.71, "hydrogen_bonds_accepted": 0, "angle_from_the_leaving_atom": 178}], "imaginary_modes_counted_as_real_per_cm": ["52i"]}, {"point": "held point 1", "what": "No lower saddle was found for this part, in which Si2–Br5 breaks and H18 moves from O6 to O7. In its place this is the structure relaxed with Si2–Br5 held apart, from which DFT falls to the bonded side when it's let go.", "force_left_on_that_bond_eV_per_ang": 0.14, "free_energy_at_25_C_kJ_per_mol": {"ωB97M-V": 65.8, "PBE0-D3(BJ)": 70.7, "r²SCAN-D4": 64.3, "LC-ωPBE-D3(BJ)": 71.3, "CCSD(T)": 82.3, "ωB97M-V in C-PCM": 62.5}, "energy_without_thermal_terms_by_ωB97M-V_kJ_per_mol": 21.5, "centre": "Si2", "centre's_charge": 0.45, "centre's_neighbours": [{"atoms": "Si2–Br5", "group": "Br, which leaves", "length_ang": 4.305, "bond_order": 0, "charge": -0.94, "hydrogen_bonds_accepted": 0}, {"atoms": "Si2–Si1", "group": "SiH₃", "length_ang": 2.355, "bond_order": 0.97, "charge": 0.41, "angle_from_the_leaving_atom": 66}, {"atoms": "Si2–Si3", "group": "SiH₃", "length_ang": 2.355, "bond_order": 0.97, "charge": 0.41, "angle_from_the_leaving_atom": 66}, {"atoms": "Si2–Si4", "group": "SiH₃", "length_ang": 2.352, "bond_order": 0.97, "charge": 0.38, "angle_from_the_leaving_atom": 92}, {"atoms": "Si2–O6", "group": "OH", "length_ang": 1.731, "bond_order": 0.65, "charge": -0.79, "hydrogen_bonds_accepted": 1, "angle_from_the_leaving_atom": 160}], "other_imaginary_modes_counted_as_real_per_cm": ["33i"]}, {"point": "the products' complex", "molecules": "Si₄H₁₁O⁺ + Br⁻ + H₂O", "free_energy_at_25_C_kJ_per_mol": {"ωB97M-V": 28.6, "PBE0-D3(BJ)": 25.7, "r²SCAN-D4": 19.2, "LC-ωPBE-D3(BJ)": 29.8, "CCSD(T)": 37.9, "ωB97M-V in C-PCM": 21.7}, "energy_without_thermal_terms_by_ωB97M-V_kJ_per_mol": -8.0, "centre": "Si2", "centre's_charge": 0.41, "centre's_neighbours": [{"atoms": "Si2–Br5", "group": "Br, which leaves", "length_ang": 4.026, "bond_order": 0, "charge": -0.78, "hydrogen_bonds_accepted": 1}, {"atoms": "Si2–Si1", "group": "SiH₃", "length_ang": 2.351, "bond_order": 0.97, "charge": 0.4}, {"atoms": "Si2–Si3", "group": "SiH₃", "length_ang": 2.351, "bond_order": 0.98, "charge": 0.42}, {"atoms": "Si2–Si4", "group": "SiH₃", "length_ang": 2.349, "bond_order": 0.98, "charge": 0.41}, {"atoms": "Si2–O7", "group": "OH₂", "length_ang": 1.748, "bond_order": 0.62, "charge": -0.72, "hydrogen_bonds_accepted": 0}], "imaginary_modes_counted_as_real_per_cm": ["28i"]}], "barrier": {"at_25_C_kJ_per_mol": {"ωB97M-V": 65.8, "PBE0-D3(BJ)": 70.7, "r²SCAN-D4": 64.3, "LC-ωPBE-D3(BJ)": 71.3, "CCSD(T)": 82.3, "ωB97M-V in C-PCM": 62.5}, "range_over_the_methods_kJ_per_mol": 19.8, "that_range_as_percent_of_ωB97M-V's_barrier": 30, "by_ωB97M-V_it_runs": "from the separate reactants to held point 1", "its_parts_by_ωB97M-V_kJ_per_mol": {"energy_in_a_vacuum": 228.7, "the_continuum": -207.2, "zero_point_energy": 6.7, "thermal_enthalpy": -3.0, "minus_T_times_entropy": 40.7}, "the_same_rise_by_the_structures'_B3LYP-D4_kJ_per_mol": 67.9}, "rates": [{"celsius": 25, "barrier_by_ωB97M-V_kJ_per_mol": 65.8, "log10_of_the_rate_per_second_in_pure_water": {"ωB97M-V": 1.3, "PBE0-D3(BJ)": 0.4, "r²SCAN-D4": 1.5, "LC-ωPBE-D3(BJ)": 0.3, "CCSD(T)": -1.6, "ωB97M-V in C-PCM": 1.8}}, {"celsius": 80, "barrier_by_ωB97M-V_kJ_per_mol": 73.6, "log10_of_the_rate_per_second_in_pure_water": {"ωB97M-V": 2.0, "PBE0-D3(BJ)": 1.3, "r²SCAN-D4": 2.2, "LC-ωPBE-D3(BJ)": 1.2, "CCSD(T)": -0.5, "ωB97M-V in C-PCM": 2.5}}, {"celsius": 160, "barrier_by_ωB97M-V_kJ_per_mol": 85.1, "log10_of_the_rate_per_second_in_pure_water": {"ωB97M-V": 2.7, "PBE0-D3(BJ)": 2.1, "r²SCAN-D4": 2.9, "LC-ωPBE-D3(BJ)": 2.0, "CCSD(T)": 0.7, "ωB97M-V in C-PCM": 3.1}}], "net_reaction": {"about": "That bond's reaction with the neutral reagent, between separate molecules in the continuum with no explicit water, each at 1 mol/L but for water, which is pure. Against eight measured equilibria, ωB97M-V's net reactions are 28 kJ/mol (109%) too favourable for the four in which HF replaces a borate's OH, and 6 (47%) off on average for the rest.", "smiles": "O + [SiH3][Si]([SiH3])([SiH3])Br >> Br + O[Si]([SiH3])([SiH3])[SiH3]", "free_energy_at_25_C_kJ_per_mol": {"ωB97M-V": 26.5, "PBE0-D3(BJ)": 33.8, "r²SCAN-D4": 24.9, "LC-ωPBE-D3(BJ)": 29.1, "CCSD(T)": 30.1, "ωB97M-V in C-PCM": 20.0}, "energy_without_thermal_terms_by_ωB97M-V_kJ_per_mol": 43.5}, "starts_in_the_search": 12151, "doubts": ["Some of these results are doubtful; see the notes after them."], "series": ["Si–Br, with H or SiH₃ on the centre, in which what changes is the number of SiH₃ groups on the centre", "Si(SiH₃)₃–Br with each etchant"], "structures_ang": {"the separate cluster": ["Si 1.921 -0.595 1.038", "Si -0.146 0.277 0.353", "Si -1.798 -1.371 0.111", "Si 0.032 1.670 -1.526", "Br -0.856 1.632 2.076", "H 1.742 -1.371 2.292", "H 2.877 0.517 1.278", "H 2.455 -1.486 -0.024", "H -1.923 -2.139 1.376", "H -3.098 -0.729 -0.208", "H -1.415 -2.291 -0.992", "H 0.496 0.867 -2.688", "H -1.294 2.265 -1.833", "H 1.008 2.754 -1.251"], "the reactants' complex": ["Si 1.996 -0.766 0.347", "Si -0.040 -0.111 1.311", "Si -0.170 2.152 1.909", "Si -1.987 -1.007 0.353", "Br 0.012 -1.069 3.463", "O -0.191 0.888 -1.209", "O 0.319 -0.837 -3.291", "H 1.753 -1.708 -0.777", "H 2.728 0.419 -0.167", "H 2.851 -1.447 1.355", "H -0.126 3.058 0.733", "H -1.438 2.385 2.650", "H 0.969 2.478 2.808", "H -1.673 -1.691 -0.927", "H -2.606 -1.994 1.275", "H -2.972 0.075 0.095", "H -0.007 0.291 -1.974", "H 0.357 1.673 -1.360", "H 0.726 -1.627 -2.898", "H -0.501 -1.163 -3.696"], "saddle 1": ["Si 1.346 1.147 -1.468", "Si 0.222 0.821 0.565", "Si -2.095 0.475 0.568", "Si 1.457 0.145 2.437", "Br 0.098 3.146 1.257", "O 0.491 -1.496 -0.150", "O -1.067 -2.058 -2.309", "H 2.806 0.973 -1.246", "H 1.105 2.520 -1.978", "H 0.903 0.174 -2.498", "H -2.632 0.866 1.897", "H -2.477 -0.933 0.292", "H -2.711 1.348 -0.466", "H 0.730 0.552 3.667", "H 2.774 0.834 2.413", "H 1.686 -1.323 2.482", "H 0.308 -2.159 0.534", "H -0.090 -1.741 -0.916", "H -2.005 -1.910 -2.111", "H -0.848 -1.382 -2.971"], "intermediate 1": ["Si 1.613 -1.811 -1.463", "Si 0.280 -0.078 -0.633", "Si 1.291 1.879 0.159", "Si -2.011 -0.072 -1.109", "Br 0.564 1.018 -3.061", "O -1.477 0.527 2.658", "O 0.019 -0.932 1.141", "H 2.925 -1.280 -1.908", "H 1.862 -2.846 -0.419", "H 0.933 -2.465 -2.609", "H 0.466 3.062 -0.194", "H 2.644 2.037 -0.432", "H 1.437 1.844 1.642", "H -2.480 1.317 -1.344", "H -2.805 -0.646 0.014", "H -2.274 -0.888 -2.321", "H -2.238 0.057 3.036", "H -1.010 0.906 3.420", "H 0.812 -1.224 1.624", "H -0.553 -0.404 1.799"], "held point 1": ["Si -0.829 -0.472 1.896", "Si 0.390 0.036 -0.053", "Si 2.593 0.796 0.288", "Si 0.321 -1.738 -1.596", "Br 2.604 -2.294 2.811", "O -0.478 1.368 -0.739", "O -2.906 1.625 -0.873", "H -0.931 -1.937 2.092", "H -2.204 0.070 1.693", "H -0.248 0.171 3.099", "H 3.582 -0.259 -0.033", "H 2.795 1.930 -0.660", "H 2.804 1.301 1.667", "H -1.087 -2.129 -1.873", "H 0.961 -1.337 -2.877", "H 1.048 -2.908 -1.038", "H -0.042 1.903 -1.423", "H -1.815 1.500 -0.825", "H -3.288 1.359 -0.013", "H -3.271 1.017 -1.545"], "the products' complex": ["Si -0.831 1.986 0.983", "Si -0.504 -0.107 -0.038", "Si -2.036 -1.735 0.691", "Si -0.437 0.047 -2.381", "Br 1.156 -1.899 3.162", "O 3.157 0.487 -0.301", "O 1.085 -0.683 0.408", "H -0.781 1.849 2.461", "H 0.224 2.935 0.543", "H -2.162 2.506 0.578", "H -1.482 -3.091 0.454", "H -2.384 -1.564 2.122", "H -3.263 -1.556 -0.129", "H 0.668 0.948 -2.798", "H -0.230 -1.296 -2.979", "H -1.732 0.606 -2.845", "H 3.287 0.408 -1.261", "H 3.095 1.442 -0.129", "H 1.971 -0.178 0.104", "H 1.199 -1.104 1.355"]}, "notes_on_the_results": {"doubts": ["The highest point of the climb is held point 1, and no saddle, so the barrier is only a rough one."]}, "run_times": ["search by a learned potential (OrbMol-v2) plus a model of solvation, 5 runs (6 to 20 atoms): 21 to 867 s each on 16 vCPUs (AMD EPYC, Intel Xeon).", "convergence of saddles, with the descents to their ends, by B3LYP-D4 in C-PCM water, in PySCF, 2 runs (20 atoms): 682 to 692 s each on 8 vCPUs (AMD EPYC, Intel Xeon).", "relaxation of the lowest candidates by B3LYP-D4 in C-PCM water, in PySCF, 5 runs (14 to 20 atoms): 30 to 584 s each on 8 vCPUs (AMD EPYC, Intel Xeon).", "vibrations by B3LYP-D4 in C-PCM water, in PySCF, 7 runs (14 to 20 atoms): 125 to 776 s each on 16 vCPUs (AMD EPYC, Intel Xeon).", "def2-TZVPD single points in PySCF, in four functionals in SMD water, and in ωB97M-V also in C-PCM and a vacuum, 11 runs (2 to 20 atoms): 16 to 486 s each on 4 vCPUs (AMD EPYC, Intel Xeon).", "relaxed scan of a bond by B3LYP-D4 in C-PCM water, in PySCF (20 atoms): 360 s on 8 vCPUs (AMD EPYC).", "search by a learned potential (OrbMol-v2) plus a model of solvation, 3 runs (2 to 6 atoms): 10 to 25 s each on 4 vCPUs (AMD EPYC).", "relaxation of the lowest candidates by B3LYP-D4 in C-PCM water, in PySCF, 4 runs (2 to 15 atoms): 16 to 36 s each on 4 vCPUs (AMD EPYC).", "vibrations by B3LYP-D4 in C-PCM water, in PySCF, 3 runs (2 to 6 atoms): 7 to 18 s each on 4 vCPUs (AMD EPYC)."]}